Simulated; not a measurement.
{"formula": "GdNi4P2", "space_group": "P4_2/mnm", "property": "orbital make-up of the electronic states", "method": {"name": "r²SCAN, with Löwdin's projections of the states", "program": "our DFT code", "known_error": "In our tests on 61 crystals, our DFT code and VASP agreed within 0.05 eV on a centre and 1 point on a share nine times in ten, but another choice of orbitals often changes a share by 10 to 60% of itself, and typically moves a centre by 0.1 eV, or by 0.3 for an early metal's d and 0.7 for a metal's p."}, "notes": ["Our DFT code projects the states on free atoms' orbitals, made orthogonal by Löwdin's method, and our own script averages over energy, so counts and shares are approximate.", "A shell's centre is the mean energy of the middle 80% of its filled states, over all its element's atoms, and its marks are the means around their 10% and 90% points. Its count includes its share of the bonds, so a formally empty shell has one too.", "r²SCAN puts Gd's filled 4f states about 3 eV too high, and its empty ones too low.", "Energies are from the Fermi level, and states are counted down to −12 eV, or −17 for Gd 5d and P 3p. A shell may have gaps between its marks, so its centre is a mean and needn't be a level. Weight in a distant band can pull a mark far out, and the centre too.", "Densities of states are of both spins, and are converged to about 5%, except beside narrow peaks and in dips. Those at the Fermi level are averaged over about 0.1 eV, so beside a steep edge they take in its tail.", "The rest of the states lies in shells that aren't named, such as most elements' outer s, or in no orbital, as between the atoms. Most metals' empty p shells aren't projected on, so their neighbours' counts and shares take in part of that weight.", "The d shell of Gd is wide enough to take in part of the neighbours' states, so its weight in the filled states and at the Fermi level can be too high.", "These states are calculated without spin–orbit coupling, which would split Gd 4f.", "The remaining notes are on the crystal's structure and ground state.", "r²SCAN can choose the wrong magnetic order in a metal."], "structure": {"cell": {"a": 7.098, "c": 3.575}, "sites": [["Gd", "2a", 0, 0, 0], ["Ni", "8i", 0.162, 0.5847, 0], ["P", "4f", 0.2791, 0.2791, 0]], "relaxed_in": "r²SCAN", "starting_structure": "a calculated one from the Open Quantum Materials Database"}, "values": {"filled_shells": {"Gd 5d": {"electrons_per_atom": 2.6, "centre_eV": null, "lower_mark_eV": null, "upper_mark_eV": -0.7}, "Gd 4f": {"electrons_per_atom": 7.1, "centre_eV": -4.74, "lower_mark_eV": -5.0, "upper_mark_eV": -4.5}, "Ni 3d": {"electrons_per_atom": 8.8, "centre_eV": -2.12, "lower_mark_eV": -4.1, "upper_mark_eV": -0.7}, "P 3p": {"electrons_per_atom": 3.8, "centre_eV": -4.9, "lower_mark_eV": -6.8, "upper_mark_eV": -1.5}}, "states_at_the_fermi_level_per_eV_per_atom": 0.73, "mean_states_per_eV_per_atom_in_ranges_from_the_fermi_level": {"−1.5 to 0 eV": 1.22, "−0.3 to 0 eV": 0.77, "0 to 0.3 eV": 0.7, "0 to 1.5 eV": 0.41}, "shares_at_the_fermi_level_percent": {"Ni 3d": 68, "P 3p": 15, "Gd 5d": 10, "Gd 4f": 1, "the rest": 5}, "states_at_the_fermi_level_per_eV_per_atom_of_its_element": {"Gd 5d": 0.51, "Gd 4f": 0.037, "Ni 3d": 0.88, "P 3p": 0.4}}, "ground_state": {"method": "r²SCAN", "program": "our DFT code", "energy_above_hull_meV_per_atom": 17, "magnetic_order": "antiferromagnetic"}, "notes_on_the_results": {"notes": ["Part of Gd 5d lies far down, among the s bands, which pull its lower mark down to −10.2 eV, and can pull its centre too, which comes out at −3.70 eV, so neither is given as a value.", "Within 1.5 eV of the Fermi level the density of states, per eV and atom and averaged over about 0.1 eV, is highest (1.92) at −1.30 eV. Within 1.5 eV of the Fermi level it is lowest (0.19) at +0.75 eV."]}, "run_times": {"this_property": ["Our DFT code, r²SCAN single point with density of states (14 atoms, 250 k-points, 1,800-point k-mesh for the density of states, spin-polarised): 1.7 min on 16 vCPUs (AMD EPYC)."]}}